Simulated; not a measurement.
{"material": "amorphous SiO₂/largely crystalline HfO₂ with an oxide layer of 50% Mo and 50% Ti", "family": "dipole layers between amorphous silica and largely crystalline hafnia", "design": {"dopant": "Mo", "codopant": "Ti", "share": 50}, "added_cations_1e14_per_cm2": {"Mo": 3.63, "Ti": 3.63}, "method": "Learned potentials made this structure. NEP89 quenched the two films, and PET-MAD relaxed them, and then, with every mass set to 25 u, melted the middle of the stack at 5000 K, held it at 3200 K for 4.5 ps, cooled it to 1400 K in 9 ps and then to 100 K, and relaxed it. r²SCAN at 500 eV (PAW, Γ point, dipole correction) then relaxed it for up to 12 steps, towards 0.12 eV/Å. Atoms tagged 0 stayed where the potentials put them, and those tagged 2 moved as one body. The undoped stacks' and crystalline oxides' values were calculated beforehand in the DFT code, with the same PAW files. A threshold shift is the vacuum step of a blank, which is the same stack with a layer of HfO₂, less this stack's.", "check_against_measurements": "This method missed its check: for six elements, differences between mean shifts were 0.32 V off, where 0.25 was allowed and predicting no change gives 0.44. That supports a large change's direction, and not its size. The other quantities are unchecked. No measured shift was compared for Mo. Measured with Ti alone, in other stacks: about +0.25 V for 1 nm of its oxide (Maeng et al., Applied Physics Letters 96, 082905, 2010).", "limits": "There is no silicon channel, gate metal or fixed charge, and the layer was put at the interface by hand. The potentials have no explicit long-range electrostatics. PET-MAD's energies favour large dipoles more than r²SCAN's do, so it probably exaggerates differences between layers. The slab's free faces can set its gap. The melt's height is fixed by an assumed volume for each oxide, which the added thickness mostly repeats.", "note": "This is one small glass. Its step scatters from glass to glass by 0.6 to 1.2 V, depending on the layer, so only the mean of many is a prediction. A state's shares are as the DFT code divides it among the atoms, and another division would give other shares.", "zero_of_the_shifts": "The blank only adds HfO₂ to HfO₂, which should shift nothing, yet its vacuum step lies 0.26 ± 0.05 V from that of the stack with no layer, for an unknown cause. So the zero of these shifts is unsure by about that much, and those from the blank were mostly more negative than the measured ones.", "threshold_shift_of_all_cells_V": {"mean": -0.268, "standard_error": 0.067, "cells": 127, "mean_from_the_stack_with_no_layer": -0.002}, "r2SCAN": {"vacuum_step_hafnia_less_silica_eV": -1.906, "slab_gap_eV": 3.252, "highest_filled_state_shares": {"O": 0.95, "Si": 0.0, "Hf": 0.01, "Ti": 0.02, "Mo": 0.02}, "lowest_empty_state_shares": {"O": 0.28, "Si": 0.0, "Hf": 0.02, "Ti": 0.46, "Mo": 0.24}, "threshold_shift_V": 0.879, "largest_force_left_eV_per_angstrom": 0.091, "dopants": {"Mo": {"effective_coordination_number": 3.74, "oxygen_bond_angstrom": 1.766, "share_of_its_oxygens_on_Si": 0.06, "share_of_its_oxygens_on_Hf": 0.38}, "Ti": {"effective_coordination_number": 4.28, "oxygen_bond_angstrom": 1.862, "share_of_its_oxygens_on_Si": 0.0, "share_of_its_oxygens_on_Hf": 0.65}}, "Si_O_Si_bridges": 47, "oxygens_on_one_Si": 2, "O_O_bonds": 0}, "structure_from_the_learned_potentials": {"cell_angstrom": [10.5, 10.5, 30.0], "elements": "O Si O Si O O O O O O Si O Si O O O O Si O Si O O O Si O O Si O O O O Si Si Si O O Si O Si O O O O O O O Si Si Si O Si O Si Si O Si O O O O Si O Si Si O O O O O O Si O O Hf O O O O O O O Hf O O Hf O O Hf Hf Hf Hf O O O O O Hf O O O O O Hf O Hf Hf Hf O Hf O Hf Hf O O O Hf O Hf Hf O O O O Hf O O O O O O Hf O O Hf O O Hf O O Hf Hf O O O Ti O O O O O O Mo O O Ti Mo O O O Ti Mo O O O O O O O Ti Mo O O", "tags": "1000110001011011010110111001100111110001110011100010011110000100000001001121121222111222111222112121122121211221121121122122122221122211211222111111111111111111111111111111", "positions_angstrom": [[1.226, 2.864, 10.567], [8.499, 0.38, 6.541], [6.005, 5.307, 8.133], [9.253, 5.872, 7.076], [7.101, 2.186, 12.126], [6.998, 3.89, 10.079], [2.183, 1.842, 8.322], [8.112, 10.235, 7.984], [0.698, 2.908, 6.401], [6.142, 9.034, 9.435], [9.8, 2.844, 7.248], [10.347, 6.852, 10.625], [0.982, 1.74, 9.431], [5.594, 0.103, 7.514], [2.993, 3.851, 12.215], [9.063, 0.645, 11.413], [1.512, 9.627, 7.99], [6.394, 8.552, 10.961], [10.091, 1.973, 8.585], [9.063, 7.514, 9.854], [4.412, 3.764, 9.917], [7.318, 10.379, 5.529], [6.833, 1.005, 9.845], [4.199, 4.485, 11.358], [6.84, 9.861, 11.856], [7.854, 5.862, 6.244], [1.434, 7.113, 6.227], [5.607, 2.727, 17.725], [2.894, 8.338, 9.926], [1.994, 0.681, 5.961], [9.397, 4.352, 7.614], [0.496, 7.428, 12.029], [10.135, 10.032, 10.923], [1.536, 3.151, 12.122], [10.237, 6.485, 13.102], [4.945, 8.083, 11.599], [5.011, 2.874, 6.326], [5.503, 6.865, 6.026], [4.252, 7.87, 6.034], [7.638, 7.458, 10.745], [2.141, 7.404, 12.172], [9.434, 9.092, 9.805], [9.069, 6.907, 8.339], [4.816, 9.271, 5.318], [0.12, 9.02, 12.103], [3.802, 5.962, 10.872], [7.048, 3.784, 11.73], [2.5, 8.381, 8.382], [2.096, 2.129, 6.717], [8.59, 2.023, 6.518], [3.457, 7.487, 11.19], [5.71, 4.23, 5.745], [5.738, 3.947, 9.009], [9.655, 4.96, 13.299], [9.457, 4.75, 14.887], [7.449, 0.807, 11.35], [7.803, 6.307, 17.031], [1.685, 7.072, 7.846], [0.053, 6.23, 6.108], [9.991, 10.393, 6.235], [1.025, 9.971, 6.46], [5.598, 4.406, 12.193], [6.66, 10.376, 8.696], [6.28, 5.552, 6.532], [3.852, 8.416, 7.5], [5.303, 1.534, 5.444], [3.381, 3.003, 6.292], [5.571, 2.79, 7.87], [1.128, 8.597, 5.632], [0.869, 0.358, 10.272], [5.718, 0.02, 5.891], [2.946, 6.941, 5.541], [2.725, 5.198, 15.664], [8.12, 9.241, 19.274], [6.344, 9.157, 22.862], [6.481, 3.203, 15.083], [4.581, 0.102, 21.042], [6.341, 3.91, 22.864], [6.236, 7.862, 18.802], [8.094, 3.584, 24.675], [8.094, 8.836, 24.676], [4.592, 5.024, 23.157], [2.817, 2.869, 18.925], [1.032, 0.042, 21.007], [9.904, 1.323, 20.559], [9.842, 9.158, 22.859], [1.1, 1.142, 24.622], [8.092, 10.273, 23.149], [1.118, 3.984, 19.243], [2.87, 1.512, 20.52], [9.686, 5.612, 16.686], [9.846, 1.184, 22.668], [4.594, 1.142, 24.622], [2.84, 3.911, 22.864], [10.235, 2.391, 18.78], [8.219, 1.562, 16.561], [4.594, 10.272, 23.15], [4.796, 2.59, 20.41], [1.091, 3.582, 24.682], [3.222, 2.512, 15.317], [6.354, 10.438, 19.175], [6.343, 6.434, 22.673], [2.842, 7.688, 24.254], [8.135, 5.271, 21.013], [2.842, 2.435, 24.249], [4.503, 4.102, 18.968], [9.843, 2.438, 24.25], [1.127, 5.279, 20.937], [1.075, 9.22, 19.253], [1.088, 8.835, 24.676], [1.093, 5.023, 23.157], [9.837, 6.679, 20.556], [5.84, 8.086, 15.733], [2.845, 1.188, 22.662], [8.123, 0.096, 21.044], [2.831, 6.67, 20.517], [4.588, 3.582, 24.678], [6.31, 6.582, 20.562], [4.499, 9.31, 19.387], [9.846, 3.907, 22.863], [8.086, 1.145, 24.62], [2.865, 8.003, 18.93], [1.099, 6.395, 24.626], [1.091, 10.274, 23.149], [1.104, 7.807, 20.778], [2.847, 6.438, 22.67], [2.841, 9.162, 22.867], [9.842, 6.434, 22.672], [8.094, 6.394, 24.628], [2.738, 5.344, 18.854], [6.357, 1.323, 20.588], [6.341, 1.185, 22.664], [4.594, 8.832, 24.676], [6.344, 7.686, 24.254], [3.236, 7.846, 15.964], [7.986, 2.577, 20.176], [9.843, 7.69, 24.252], [4.506, 5.253, 20.841], [4.62, 7.794, 20.804], [6.341, 2.437, 24.247], [8.095, 5.024, 23.155], [4.593, 6.391, 24.632], [9.81, 7.964, 19.0], [1.094, 2.595, 20.796], [8.118, 4.202, 19.278], [2.943, 10.34, 14.911], [9.719, 10.052, 14.834], [6.461, 4.993, 19.182], [8.301, 4.579, 12.419], [0.653, 1.608, 15.901], [4.709, 5.829, 17.439], [2.083, 1.392, 14.818], [0.347, 3.997, 12.758], [8.227, 9.296, 17.2], [6.199, 6.97, 17.119], [9.752, 9.097, 16.228], [9.785, 5.216, 19.091], [0.754, 9.437, 17.172], [5.652, 0.574, 15.54], [9.863, 2.569, 17.031], [6.474, 2.011, 16.263], [8.471, 3.874, 17.462], [1.042, 6.534, 17.268], [9.796, 10.428, 19.16], [4.46, 9.712, 17.426], [1.654, 1.781, 13.044], [0.517, 4.005, 17.114], [9.778, 7.418, 15.666], [4.554, 9.417, 15.778], [2.789, 6.379, 16.851], [7.988, 7.788, 20.733], [2.775, 0.028, 19.218]]}, "structure_after_r2SCAN": {"cell_angstrom": [10.5, 10.5, 30.0], "elements": "O Si O Si O O O O O O Si O Si O O O O Si O Si O O O Si O O Si O O O O Si Si Si O O Si O Si O O O O O O O Si Si Si O Si O Si Si O Si O O O O Si O Si Si O O O O O O Si O O Hf O O O O O O O Hf O O Hf O O Hf Hf Hf Hf O O O O O Hf O O O O O Hf O Hf Hf Hf O Hf O Hf Hf O O O Hf O Hf Hf O O O O Hf O O O O O O Hf O O Hf O O Hf O O Hf Hf O O O Ti O O O O O O Mo O O Ti Mo O O O Ti Mo O O O O O O O Ti Mo O O", "tags": "1000110001011011010110111001100111110001110011100010011110000100000001001121121222111222111222112121122121211221121121122122122221122211211222111111111111111111111111111111", "positions_angstrom": [[1.188, 2.952, 10.496], [8.499, 0.38, 6.541], [6.005, 5.307, 8.133], [9.253, 5.872, 7.076], [7.113, 2.202, 12.119], [6.996, 3.867, 10.055], [2.183, 1.842, 8.322], [8.112, 10.235, 7.984], [0.698, 2.908, 6.401], [6.154, 9.036, 9.441], [9.8, 2.844, 7.248], [10.391, 6.89, 10.596], [0.981, 1.765, 9.418], [5.594, 0.103, 7.514], [2.959, 3.897, 12.173], [9.078, 0.671, 11.387], [1.512, 9.627, 7.99], [6.416, 8.565, 10.966], [10.091, 1.973, 8.585], [9.089, 7.539, 9.841], [4.398, 3.78, 9.897], [7.318, 10.379, 5.529], [6.831, 1.009, 9.841], [4.185, 4.511, 11.328], [6.863, 9.878, 11.851], [7.854, 5.862, 6.244], [1.434, 7.113, 6.227], [5.303, 2.837, 17.408], [2.896, 8.354, 9.927], [1.994, 0.681, 5.961], [9.397, 4.352, 7.614], [0.522, 7.466, 12.005], [10.157, 10.065, 10.903], [1.492, 3.238, 12.043], [10.223, 6.54, 13.064], [4.958, 8.109, 11.605], [5.011, 2.874, 6.326], [5.503, 6.865, 6.026], [4.252, 7.87, 6.034], [7.671, 7.484, 10.743], [2.163, 7.426, 12.176], [9.462, 9.117, 9.787], [9.069, 6.907, 8.339], [4.816, 9.271, 5.318], [0.154, 9.057, 12.081], [3.816, 5.994, 10.846], [7.03, 3.79, 11.697], [2.5, 8.381, 8.382], [2.096, 2.129, 6.717], [8.59, 2.023, 6.518], [3.474, 7.511, 11.185], [5.71, 4.23, 5.745], [5.738, 3.947, 9.009], [9.602, 5.029, 13.205], [9.285, 4.793, 14.768], [7.464, 0.823, 11.336], [7.48, 6.43, 16.808], [1.685, 7.072, 7.846], [0.053, 6.23, 6.108], [9.991, 10.393, 6.235], [1.025, 9.971, 6.46], [5.583, 4.415, 12.152], [6.66, 10.376, 8.696], [6.28, 5.552, 6.532], [3.852, 8.416, 7.5], [5.303, 1.534, 5.444], [3.381, 3.003, 6.292], [5.571, 2.79, 7.87], [1.128, 8.597, 5.632], [0.898, 0.397, 10.28], [5.718, 0.02, 5.891], [2.946, 6.941, 5.541], [2.418, 5.296, 15.39], [7.814, 9.342, 18.983], [6.042, 9.264, 22.564], [6.134, 3.341, 14.77], [4.278, 0.199, 20.746], [6.039, 4.018, 22.566], [5.929, 7.958, 18.527], [7.792, 3.691, 24.377], [7.792, 8.943, 24.378], [4.29, 5.132, 22.859], [2.516, 2.97, 18.652], [0.746, 0.137, 20.7], [9.606, 1.412, 20.257], [9.54, 9.266, 22.561], [0.798, 1.249, 24.324], [7.79, 10.38, 22.851], [0.818, 4.069, 18.963], [2.572, 1.596, 20.215], [9.403, 5.788, 16.506], [9.544, 1.291, 22.37], [4.292, 1.249, 24.324], [2.538, 4.019, 22.566], [9.897, 2.501, 18.491], [7.911, 1.743, 16.217], [4.292, 10.379, 22.852], [4.508, 2.678, 20.092], [0.789, 3.689, 24.384], [2.988, 2.542, 15.272], [6.057, 10.537, 18.89], [6.041, 6.542, 22.375], [2.54, 7.795, 23.956], [7.847, 5.377, 20.727], [2.54, 2.542, 23.951], [4.212, 4.189, 18.651], [9.541, 2.545, 23.952], [0.835, 5.38, 20.647], [0.783, 9.314, 18.931], [0.786, 8.942, 24.378], [0.791, 5.13, 22.859], [9.534, 6.794, 20.264], [5.613, 8.187, 15.397], [2.543, 1.296, 22.364], [7.824, 0.188, 20.748], [2.535, 6.761, 20.217], [4.287, 3.689, 24.38], [6.007, 6.677, 20.268], [4.21, 9.398, 19.094], [9.544, 4.014, 22.565], [7.784, 1.252, 24.322], [2.587, 8.09, 18.625], [0.797, 6.502, 24.328], [0.79, 10.382, 22.851], [0.806, 7.91, 20.456], [2.545, 6.545, 22.372], [2.539, 9.27, 22.569], [9.54, 6.541, 22.374], [7.793, 6.501, 24.33], [2.434, 5.444, 18.538], [6.057, 1.42, 20.297], [6.039, 1.292, 22.366], [4.292, 8.939, 24.378], [6.042, 7.793, 23.956], [3.02, 7.908, 15.698], [7.682, 2.668, 19.909], [9.541, 7.798, 23.954], [4.193, 5.35, 20.545], [4.322, 7.891, 20.521], [6.039, 2.544, 23.949], [7.793, 5.131, 22.857], [4.291, 6.499, 24.334], [9.494, 8.044, 18.685], [0.789, 2.68, 20.503], [7.822, 4.292, 19.011], [2.635, 10.375, 14.746], [9.373, 10.171, 14.534], [6.158, 5.063, 18.93], [8.276, 4.641, 12.31], [0.354, 1.702, 15.694], [4.426, 5.913, 17.169], [1.845, 1.456, 14.702], [0.318, 4.082, 12.703], [7.906, 9.456, 16.92], [5.883, 7.097, 16.827], [9.42, 9.234, 15.94], [9.489, 5.335, 18.817], [0.442, 9.561, 16.865], [5.361, 0.684, 15.204], [9.559, 2.732, 16.729], [6.156, 2.134, 15.932], [8.166, 4.019, 17.212], [0.759, 6.689, 16.987], [9.501, 10.516, 18.873], [4.24, 9.777, 17.128], [1.544, 1.841, 12.92], [0.243, 4.141, 16.891], [9.409, 7.542, 15.414], [4.327, 9.5, 15.475], [2.506, 6.467, 16.583], [7.682, 7.887, 20.443], [2.486, 0.124, 18.898]]}, "run_times": ["melt and quench of 2 cells with the learned potential PET-MAD, 64 runs (172 atoms): 2,129 to 6,232 s each on 4 vCPUs (AMD EPYC, Intel Xeon).", "r²SCAN relaxation, 128 runs (172 atoms): 163 to 1,168 s each on 16 vCPUs (AMD EPYC, Intel Xeon).", "HSE06 single point, 4 runs (172 atoms): 788 to 1,011 s each on 16 vCPUs (AMD EPYC)."]}